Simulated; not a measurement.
{"formula": "Sr5CaTe6", "space_group": "C2/m", "property": "Seebeck coefficient against doping and temperature", "of": {"carriers": "electrons"}, "method": {"name": "Boltzmann equation at a constant relaxation time, on HSE06's bands with spin–orbit coupling, as our own script fitted them to its levels and r²SCAN's", "program": "The DFT code and BoltzTraP2 26.3.1", "known_error": "In our only tests with gaps over 1 eV in r²SCAN, on three oxides and TiCoSb, whose gaps reach 2.2 eV, it fell short of all 14 measured coefficients, typically by a third."}, "notes": ["BoltzTraP2 interpolated the bands from 420 k-points that symmetry leaves distinct, and misses further points near the edges by about 2 meV.", "Each mass is that of one parabolic band with as many electrons and the same conductivity or Seebeck coefficient.", "The values without an axis are for grains of all orientations side by side. In so low a symmetry the axes are the conductivity's principal ones, which are found anew at each doping and temperature.", "While one sign of carrier conducts, the coefficient depends on how the relaxation time changes with energy, and not on its length. The second set of values has scattering in proportion to the density of states, which in doped crystals missed measurements by more, nearly always falling short, and sometimes had the wrong sign.", "The highest power factor is sought among the dopings of 10¹⁷ to 10²¹ per cm³ that give the coefficient the carriers' own sign, and leave the Fermi level within 0.5 eV of the gap.", "Doping only moves the Fermi level in the static crystal's bands, which is crude at 10²¹ per cm³. Phonon drag and polarons are left out, and whether the crystal can be so doped or so heated isn't calculated.", "The remaining notes are on the crystal's structure and ground state.", "The gap in r²SCAN+rVV10 is typically 20 to 30% too narrow, by our tests.", "With spin–orbit coupling a gap in r²SCAN+rVV10 is usually too narrow, so it needn't be nearer the real one than the gap without."], "structure": {"cell": {"a": 8.102, "b": 14.033, "c": 8.101, "beta": 109.48}, "sites": [["Sr", "2a", 0, 0, 0], ["Sr", "4g", 0, 0.3318, 0], ["Sr", "4h", 0, 0.1662, 0.5], ["Ca", "2d", 0, 0.5, 0.5], ["Te", "4i", 0.2561, 0, 0.7462], ["Te", "8j", 0.2449, 0.3368, 0.7455]], "relaxed_in": "r²SCAN+rVV10", "starting_structure": "a calculated one from the Alexandria database"}, "values": {"net_doping_per_cm3": [1e+18, 1e+19, 1e+20, 1e+21], "seebeck_coefficient_microvolt_per_K": {"300 K": [-478, -283, -113, -24], "600 K": [-568, -371, -184, -50], "900 K": [-620, -422, -230, -75]}, "seebeck_coefficient_with_scattering_by_density_of_states_microvolt_per_K": {"300 K": [-427, -236, -81, -11], "600 K": [-520, -324, -143, -27], "900 K": [-572, -375, -186, -44]}, "seebeck_coefficient_by_axis_microvolt_per_K": {"best conducting": {"300 K": [-477, -282, -113, -29], "600 K": [-569, -372, -185, -57], "900 K": [-623, -426, -234, -80]}, "second": {"300 K": [-478, -283, -113, -18], "600 K": [-569, -372, -184, -43], "900 K": [-620, -422, -229, -69]}, "third": {"300 K": [-478, -283, -113, -23], "600 K": [-567, -370, -182, -49], "900 K": [-617, -419, -226, -75]}}, "conductivity_over_relaxation_time_1e18_per_ohm_m_s": {"300 K": [0.08, 0.8, 7.8, 68], "600 K": [0.078, 0.78, 7.7, 67], "900 K": [0.076, 0.76, 7.5, 66]}, "conductivity_over_relaxation_time_by_axis_1e18_per_ohm_m_s": {"best conducting": {"300 K": [0.081, 0.81, 7.9, 73], "600 K": [0.078, 0.78, 7.7, 73], "900 K": [0.077, 0.77, 7.6, 72]}, "second": {"300 K": [0.08, 0.8, 7.8, 69], "600 K": [0.078, 0.78, 7.7, 67], "900 K": [0.076, 0.76, 7.5, 65]}, "third": {"300 K": [0.08, 0.79, 7.8, 63], "600 K": [0.077, 0.77, 7.6, 63], "900 K": [0.074, 0.74, 7.3, 62]}}, "fermi_level_above_the_conduction_band_bottom_eV": {"300 K": [-0.08, -0.02, 0.08, 0.38], "600 K": [-0.21, -0.09, 0.05, 0.38], "900 K": [-0.37, -0.19, 0.01, 0.37]}, "conductivity_mass_in_electron_masses": {"300 K": [0.35, 0.35, 0.36, 0.41], "600 K": [0.36, 0.36, 0.37, 0.42], "900 K": [0.37, 0.37, 0.38, 0.42]}, "seebeck_mass_in_electron_masses": {"300 K": [0.89, 0.89, 0.9, 0.78], "600 K": [0.89, 0.89, 0.9, 0.84], "900 K": [0.89, 0.89, 0.89, 0.86]}, "highest_power_factor_over_relaxation_time_1e10_W_per_m_K2_s": {"300 K": 10, "600 K": 27, "900 K": 47}, "doping_at_that_power_factor_per_cm3": {"300 K": 7e+19, "600 K": 2e+20, "900 K": 3e+20}, "seebeck_coefficient_at_that_power_factor_microvolt_per_K": {"300 K": -132, "600 K": -140, "900 K": -146}, "gap_of_these_bands_eV": 2.12}, "ground_state": {"method": "r²SCAN+rVV10", "program": "dft", "energy_above_hull_meV_per_atom": 6, "magnetic_order": "none"}, "notes_on_the_results": {"notes": ["The bands are r²SCAN's, corrected by a fit to HSE06's own levels at 35 k-points. Near the edges the fit misses a point that is left out of it by about 5 meV, on average.", "The bands have a gap of 2.12 eV, against a gap of 1.82 eV in r²SCAN with spin–orbit coupling.", "Within 0.3 eV of their bottom, the conduction bands have minima at the zone-boundary point k = (0.5, 0.5, −0.5) (2 valleys) and at the zone-boundary point k = (0, 1, 0) (one valley). Here k is in the reciprocal axes of the conventional cell. Valleys with a barrier of under 15 meV between them count as one."]}, "run_times": {"this_property": ["r²SCAN single point, 2 runs (12 atoms): 16 s (3×3×3 k-mesh) and 33 s (96 k-points) on 4 vCPUs (AMD EPYC).", "r²SCAN single point with band energies, 2 runs (12 atoms, 3×3×3 k-mesh): 16 s (bands at 72 k-points) and 17 s (bands at 75 k-points) on 16 vCPUs (AMD EPYC).", "r²SCAN+SOC single point with band energies, 9 runs (12 atoms, 3×3×3 k-mesh): from 11 s (bands at 5 k-points) to 60 s (bands at 86 k-points) on 16 vCPUs, summing to 6.1 min.", "Gaussian-process model of a hybrid's correction to the bands, 3 runs: 1 to 2 s each on 4 vCPUs (Intel Xeon), summing to 5 s.", "HSE06+SOC single point with band energies, 2 runs (12 atoms, 8 k-points, light settings): 85 s (bands at 12 k-points) and 2.0 min (bands at 18 k-points) on 32 vCPUs (AMD EPYC).", "BoltzTraP2, band interpolation and Boltzmann transport (12 atoms, 9 bands, 420 irreducible k-points): 4 s on 4 vCPUs (Intel Xeon).", "BoltzTraP2, band interpolation and search for valleys (12 atoms, 9 bands, 420 irreducible k-points): 3 s on 4 vCPUs (Intel Xeon).", "Together these used 3.6 vCPU-hours."]}}